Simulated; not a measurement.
{"reaction": "[TaO(OH)₃(H₂O)₂] + C₄H₇NO₄ ⇌ [Ta(C₄H₅NO₄)(OH)₃] + 3 H₂O", "what": "Exchange of hydroxide, oxide or water for C₄H₇NO₄, to give Ta(V) with 1 × L-aspartate, at a net charge of 0", "ligand": {"name": "L-aspartate", "as_a_neutral_molecule": "C₄H₇NO₄", "SMILES_without_its_movable_protons,_and_with_its_donors_numbered": "[NH2:1][C@@H](CC([O-:4])=[O:5])C([O-:2])=[O:3]"}, "about": "An equilibrium in water at 25 °C and infinite dilution, of the sort that decides what wet etches, cleans and polishes dissolve and keep in solution. A complex here has one central atom, and is given in its lowest form found, with whatever number of bound waters that has. Ions and ligands are crossed to fill series, so many of these species would really precipitate, polymerise or react further, or form too slowly to be seen, and none of that is considered.", "series": ["Exchange of hydroxide, oxide or water for C₄H₇NO₄, to give M(V) with 1 × L-aspartate, at a net charge of 0", "Exchange of hydroxide, oxide or water for L, with a charge of 0, to give Ta(V) with 1 × L, at a net charge of 0", "Exchange of hydroxide, oxide or water for C₄H₇NO₄, to give Ta(V) with n × L-aspartate, at a net charge of 0", "Exchange of hydroxide, oxide or water for C₄H₇NO₄, to give Ta(V) with 1 × L-aspartate, at a net charge of q"], "method": {"solvent": "There are two models of the water, both inside a continuum. The fuller one gives each solute 12 explicit outer waters, beyond any that are bound to its centre. The other has no outer waters. The continuum has no hydrogen bonds, and hydrates small or highly charged ions too weakly, so without outer waters a reaction that neutralises charge is often too favourable by many powers of ten.", "structures": "The learned potential OrbMol-v2, with a cheap continuum and corrections from DFT, searched the number of bound waters, the donors, the protons' places, the shape and the conformation. The lowest forms were then relaxed in B3LYP-D4 by PySCF, in C-PCM water with SMD's radii, with def2-SVP on H to F, def2-TZVP on heavier atoms (less the main groups' f functions), and diffuse functions on N, chalcogens and halogens. They were ranked by their free energy in ωB97M-V, the main method, less 8 kJ/mol for each bound water, which is our estimate of its gain from outer waters. The lowest was given outer waters, as were any close second and any likely form with one or two more bound waters, which may last only among outer ones. The lowest of those was then taken, by that method and the potential's vibrations, or by DFT's own where those were in doubt. It's used in every method. The model with no outer waters uses the form from which that cluster was begun, which needn't be its own lowest. Except under its clusters, a species is described below as it is with no outer waters.", "outer_waters": "The learned potential searched about 250 arrangements of the outer waters on that form, and B3LYP-D4 relaxed the whole of the likeliest cluster in which the solute keeps its protons and ligands. Its vibrations are from one-sided differences of DFT's forces, less the potential's estimate of their anharmonic error. A solute X has the chemical potential of X(H₂O)₁₂, less that of (H₂O)₁₂ at a twelfth of the liquid's concentration. One minimum so stands for the liquid's many arrangements. Bound waters may come off as it relaxes, which leaves more than 12 outer ones, and those further ones are subtracted at water's own chemical potential. The solute's conformation isn't searched again among the waters, so it may keep an inner hydrogen bond that they would really open. A free ligand, or an ion with only water's ligands, usually has the mean of two or three independent searches. Any CCSD(T) value with outer waters is ωB97M-V's, plus what CCSD(T) changes in the reaction without them, in which each proton is for this counted as H₃O⁺ less H₂O. There is none if a species has another form among the waters.", "free_energies": "All methods share the terms for nuclear motion: a rigid rotor with B3LYP-D4's unscaled harmonic vibrations, from differences of its forces, with Grimme's free-rotor entropy for modes under about 100 cm⁻¹. Small imaginary wavenumbers, which waters' nearly free turns often give, count as real. The terms include the spin's multiplicity and the symmetry number, which for a complex and its clusters is that of its donors on the nearest ideal polyhedron, halved if it's chiral and its ligand isn't. A linear complex has the whole molecule's, if that is larger. Other forms, conformers and orbital degeneracy aren't counted. Solutes are at 1 mol/L, and water is the pure liquid.", "stand_ins": "So it searched again, with a closed-shell element standing in for the centre, for the outer waters of [TaO(OH)₃(H₂O)₂], and for the outer waters of [Ta(C₄H₅NO₄)(OH)₃]. DFT relaxed both results with the real element, and the second was taken if it was clearly lower or a new form.", "open_forms": "Where one of the free ligand's lowest forms was closed by a hydrogen bond from an acidic OH, its open conformers were searched too, and the lowest was also given outer waters, unless it lay far higher.", "energies": "Final energies are single points by PySCF, in the def2-TZVPD basis with density fitting, in SMD's continuum of water at 25 °C, with SMD18's radii for Br and I and at least 2 Å for each metal. Elements past Kr have def2's scalar-relativistic core potentials, and there is no other relativity, no spin–orbit coupling and no counterpoise correction. The second continuum is C-PCM, with 1.2 times the van der Waals radii (1.32 Å for H, and at least 2.4 Å for metals) and no surface tensions. The values in a vacuum are on the same structures. There most ions with two or more negative charges don't bind their last electrons, which only the basis holds in. CCSD(T) is a composite estimate of its basis limit in a vacuum, with ωB97M-V's solvation energy added: Hartree–Fock in quadruple zeta, MP2's correlation extrapolated from triple and quadruple zeta (both by PySCF), and Psi4's DLPNO-CCSD(T) less its local MP2 in triple zeta, with its normal cut-offs, but for a tight one on pairs and looser ones on triples. The bases are jun-cc-pV(n+d)Z for H, B to F and Al to Cl, cc-pwCVnZ for the d block, and aug-cc-pwCVnZ less its highest diffuse shell for the heavier p block, with core potentials from Cu on. The d block's outer cores and the heavier p block's d shells are correlated, and other cores are frozen. On 14 small reactions of ours, the local approximation was 0.014 eV (0.6% of their mean size) from canonical CCSD(T) on average, and at most 0.04 eV (3%), and bound every complex a little too weakly. The local approximation can err more for a metal's oxo ions than for other species. On seven such reactions it was within 0.04 eV of canonical CCSD(T) for four, and off by 1.0, 2.2 and 2.3 powers of ten for the rest, the last being for HMnO₄'s pKa with no outer waters, which it puts at −2.0 against the canonical −4.3 (about 50% off).", "water": "With outer waters, a water molecule's chemical potential is the step from (H₂O)₁₂ to (H₂O)₁₃, by the means of about 16 searches of each. Without them, it's that of one molecule in the continuum, at 55.34 mol/L.", "properties": "Charges, spins and Wiberg's bond orders are of ωB97M-V's orbitals in SMD, in intrinsic atomic orbitals that are built on the free atoms' Hartree–Fock orbitals. The frontier levels are that calculation's too, where the lowest empty one is often a diffuse state, and the dipole is about the centre of mass.", "tests": "Of 464 species that were searched again with twice the starts, 13 came out over 14 kJ/mol lower with outer waters, which is 2.5 powers of ten in a constant, and 13 as much higher. The largest fall was 25 kJ/mol. Of 925 searches of outer waters on ions that had several, 1 ended over 25 kJ/mol above their middle one, or the lower of two. Such a stray is left out, but wouldn't be noticed in a complex with a ligand, which nearly always has only one. In 189 reactions with no outer waters, ωB97M-V/def2-QZVPPD was 2.9 kJ/mol from the main method on average (4.2% of their free energies' mean size). In 189 reactions with no outer waters, ωB97M-V by Psi4 was 0.9 kJ/mol from the main method on average (1.3% of their free energies' mean size).", "runs": "The runs below include those on rival forms, whose warnings needn't apply to the forms that are used."}, "results": [{"model": "with 12 outer waters", "equation": "[TaO(OH)₃(H₂O)₂] + C₄H₇NO₄ ⇌ [Ta(C₄H₅NO₄)(OH)₃] + 3 H₂O", "known_error": "We found too few measured constants of this sort to check it. As a rough guide, this is the check of our binding constants. Against 553 binding constants that were measured, or follow from measured constants, ωB97M-V's values with 12 outer waters were 2.5 powers of ten off on average (50% of their mean size), with a mean error of +1.8.", "scatter": "Independent searches of one solute's outer waters scatter by about 6 kJ/mol, which here is a standard deviation of about 1.4 in the value.", "log₁₀ K of exchange": {"ωB97M-V": 3.4, "PBE0-D3(BJ)": 5.1, "r²SCAN-D4": 2.7, "CCSD(T)": 0.4}, "agreement": "The 4 methods agree in sign, and span 4.7, or 138% of ωB97M-V's value. They share the structures and the model of the water, whose errors aren't in that spread."}, {"model": "with no outer waters", "equation": "[TaO(OH)₃(H₂O)₂] + C₄H₇NO₄ ⇌ [Ta(C₄H₅NO₄)(OH)₃] + 3 H₂O", "known_error": "We found too few measured constants of this sort to check it. As a rough guide, this is the check of our binding constants. Against 553 binding constants that were measured, or follow from measured constants, ωB97M-V's values with no outer waters were 9.3 powers of ten off on average (185% of their mean size), with a mean error of +9.3.", "log₁₀ K of exchange": {"ωB97M-V": 10.2, "PBE0-D3(BJ)": 9.5, "r²SCAN-D4": 7.7, "LC-ωPBE-D3(BJ)": 11.5, "CCSD(T)": 7.2}, "agreement": "The 5 methods agree in sign, and span 4.3, or 42% of ωB97M-V's value. They share the structures and the model of the water, whose errors aren't in that spread.", "in_another_continuum": {"ωB97M-V in C-PCM": 13.2}}], "free_energy's_parts_kJ_per_mol": {"ωB97M-V energy in a vacuum": -196.7, "ωB97M-V SMD solvation": 184.1, "B3LYP-D4 nuclear motion, with spin and symmetry": -45.5, "total with no outer waters": -58.1, "ωB97M-V change to the model with outer waters": 38.7, "total with 12 outer waters": -19.4}, "species": [{"species": "[TaO(OH)₃(H₂O)₂]", "spin": "singlet", "coordination_number": 6, "shape": "distorted octahedral", "opposite_each_other": ["H₂O and O", "H₂O and OH", "OH and OH"], "bonds_to_the_centre": [{"donor": "O", "B3LYP-D4_lengths_Å": [1.771], "ωB97M-V_bond_orders": [1.7]}, {"donor": "OH", "B3LYP-D4_lengths_Å": [1.96, 1.98, 1.981], "ωB97M-V_bond_orders": [0.83, 0.78, 0.77]}, {"donor": "H₂O", "B3LYP-D4_lengths_Å": [2.268, 2.445], "ωB97M-V_bond_orders": [0.3, 0.19]}], "ωB97M-V_charges_e": {"Ta": 1.89, "OH, on average": -0.46, "H₂O, on average": 0.16, "O": -0.81}, "most_positive_proton": {"on": "O", "ωB97M-V_charge_e": 0.441, "B3LYP-D4_bond_length_Å": 0.971}, "ωB97M-V_levels_eV": {"highest filled": -10.552, "lowest empty": 0.612}, "ωB97M-V_dipole_D": 18.75, "ωB97M-V_SMD_solvation_energy_kJ_per_mol": -246.6, "CCSD_T1_diagnostic": 0.0189, "B3LYP-D4_zero_point_energy_kJ_per_mol": 237.2, "symmetry_number": 1, "searched": {"relaxations by the learned potential": 264, "constitutions ranked by DFT": 14, "forms that DFT began to relax": 7}, "other_forms": [{"form": "[Ta(OH)₅(H₂O)]", "spin": "singlet", "shape": "octahedral", "donors": {"OH": 5, "H₂O": 1}, "free_energy_above_it_with_no_outer_waters_kJ_per_mol": {"ωB97M-V": -6.3, "PBE0-D3(BJ)": -4.6, "r²SCAN-D4": -7.1, "LC-ωPBE-D3(BJ)": -8.1}}, {"form": "[Ta(OH)₅]", "spin": "singlet", "shape": "trigonal bipyramidal", "donors": {"OH": 5}, "free_energy_above_it_with_no_outer_waters_kJ_per_mol": {"ωB97M-V": 4.1, "PBE0-D3(BJ)": -0.4, "r²SCAN-D4": 3.8, "LC-ωPBE-D3(BJ)": -0.5}}], "forms_compared_with_outer_waters": {"about": "Each is from its own search, and as DFT left it. Their free energies are by ωB97M-V and the learned potential's vibrations, and are unsure by about 10 kJ/mol. ", "forms": [{"form": "[TaO(OH)₃(H₂O)₂]", "spin": "singlet", "shape": "octahedral", "donors": {"OH": 3, "H₂O": 2, "O": 1}, "free_energy_kJ_per_mol": 0}, {"form": "[Ta(OH)₅(H₂O)]", "spin": "singlet", "shape": "octahedral", "donors": {"OH": 5, "H₂O": 1}, "free_energy_kJ_per_mol": 1}]}, "its_clusters_with_outer_waters": [{"hydrogen_bonds_given_to_the_outer_waters": 6, "hydrogen_bonds_taken_from_them": 4, "ωB97M-V_charge_on_them_e": 0.1, "B3LYP-D4_bonds_to_the_centre_Å": {"O": [1.796], "OH": [1.96, 1.962, 2.007], "H₂O": [2.196, 2.381]}, "ωB97M-V_chemical_potential_less_that_with_no_outer_waters_kJ_per_mol": -24.8}, {"hydrogen_bonds_given_to_the_outer_waters": 7, "hydrogen_bonds_taken_from_them": 6, "ωB97M-V_charge_on_them_e": 0.1, "B3LYP-D4_bonds_to_the_centre_Å": {"O": [1.787], "OH": [1.928, 1.988, 2.009], "H₂O": [2.242, 2.423]}, "ωB97M-V_chemical_potential_less_that_with_no_outer_waters_kJ_per_mol": -14.5}]}, {"species": "C₄H₇NO₄", "spin": "singlet", "the_ligands'_movable_protons_are_on": {"amine N": 1, "carboxyl O (like atom 4)": 1}, "conformation": "closed by a hydrogen bond from an acidic OH to another of its oxygens", "most_positive_proton": {"on": "N", "ωB97M-V_charge_e": 0.391, "B3LYP-D4_bond_length_Å": 1.03}, "ωB97M-V_most_negative_donor's_charge_e": -0.69, "ωB97M-V_levels_eV": {"highest filled": -10.29, "lowest empty": 0.918}, "ωB97M-V_dipole_D": 14.92, "ωB97M-V_SMD_solvation_energy_kJ_per_mol": -193.2, "CCSD_T1_diagnostic": 0.0157, "B3LYP-D4_zero_point_energy_kJ_per_mol": 326.2, "symmetry_number": 1, "searched": {"relaxations by the learned potential": 660, "constitutions ranked by DFT": 9, "forms that DFT began to relax": 20}, "other_forms": [{"form": "C₄H₇NO₄", "spin": "singlet", "the_ligands'_movable_protons_are_on": {"amine N": 1, "carboxyl O (like atom 4)": 1}, "free_energy_above_it_with_no_outer_waters_kJ_per_mol": {"ωB97M-V": 5.0, "PBE0-D3(BJ)": 12.2, "r²SCAN-D4": 11.6, "LC-ωPBE-D3(BJ)": 8.9}}], "forms_compared_with_outer_waters": {"about": "Each is from its own search, and as DFT left it. Their free energies are by ωB97M-V and the learned potential's vibrations, and are unsure by about 10 kJ/mol. ", "forms": [{"form": "C₄H₇NO₄", "spin": "singlet", "the_ligands'_movable_protons_are_on": {"amine N": 1, "carboxyl O (like atom 4)": 1}, "conformation": "closed by a hydrogen bond from an acidic OH to another of its oxygens", "free_energy_kJ_per_mol": 0}, {"form": "C₄H₇NO₄", "spin": "singlet", "the_ligands'_movable_protons_are_on": {"amine N": 1, "carboxyl O (like atom 4)": 1}, "free_energy_kJ_per_mol": 0}]}, "its_clusters_with_outer_waters": [{"hydrogen_bonds_given_to_the_outer_waters": 3, "hydrogen_bonds_taken_from_them": 5, "ωB97M-V_charge_on_them_e": -0.1, "ωB97M-V_chemical_potential_less_that_with_no_outer_waters_kJ_per_mol": -1.3}, {"hydrogen_bonds_given_to_the_outer_waters": 3, "hydrogen_bonds_taken_from_them": 4, "ωB97M-V_charge_on_them_e": -0.03, "ωB97M-V_chemical_potential_less_that_with_no_outer_waters_kJ_per_mol": 0.1}, {"hydrogen_bonds_given_to_the_outer_waters": 2, "hydrogen_bonds_taken_from_them": 4, "ωB97M-V_charge_on_them_e": -0.03, "ωB97M-V_chemical_potential_less_that_with_no_outer_waters_kJ_per_mol": 0.1}]}, {"species": "[Ta(C₄H₅NO₄)(OH)₃]", "spin": "singlet", "coordination_number": 6, "shape": "distorted octahedral", "opposite_each_other": ["OH and amine N of C₄H₅NO₄", "OH and carboxyl O (like atom 2) of C₄H₅NO₄", "OH and carboxyl O (like atom 4) of C₄H₅NO₄"], "bonds_to_the_centre": [{"donor": "carboxyl O (like atom 4) of C₄H₅NO₄", "B3LYP-D4_lengths_Å": [2.054], "ωB97M-V_bond_orders": [0.57]}, {"donor": "carboxyl O (like atom 2) of C₄H₅NO₄", "B3LYP-D4_lengths_Å": [2.097], "ωB97M-V_bond_orders": [0.51]}, {"donor": "amine N of C₄H₅NO₄", "B3LYP-D4_lengths_Å": [2.3], "ωB97M-V_bond_orders": [0.38]}, {"donor": "OH", "B3LYP-D4_lengths_Å": [1.899, 1.908, 1.918], "ωB97M-V_bond_orders": [1.01, 0.99, 0.96]}], "ωB97M-V_charges_e": {"Ta": 1.98, "C₄H₅NO₄": -0.97, "OH, on average": -0.34}, "most_positive_proton": {"on": "O", "ωB97M-V_charge_e": 0.428, "B3LYP-D4_bond_length_Å": 0.969}, "ωB97M-V_levels_eV": {"highest filled": -10.499, "lowest empty": 0.708}, "ωB97M-V_dipole_D": 11.71, "ωB97M-V_SMD_solvation_energy_kJ_per_mol": -163.4, "CCSD_T1_diagnostic": 0.0182, "B3LYP-D4_zero_point_energy_kJ_per_mol": 366.6, "symmetry_number": 1, "searched": {"relaxations by the learned potential": 264, "constitutions ranked by DFT": 32, "forms that DFT began to relax": 9}, "other_forms": [{"form": "[Ta(C₄H₆NO₄)(OH)₄(H₂O)]", "spin": "singlet", "shape": "octahedral", "donors": {"carboxyl O (like atom 4) of C₄H₆NO₄": 1, "H₂O": 1, "OH": 4}, "the_ligands'_movable_protons_are_on": {"amine N": 1}, "free_energy_above_it_with_no_outer_waters_kJ_per_mol": {"ωB97M-V": 22.6, "PBE0-D3(BJ)": 24.1, "r²SCAN-D4": 10.6, "LC-ωPBE-D3(BJ)": 31.9}}, {"form": "[Ta(C₄H₆NO₄)(OH)₄]", "spin": "singlet", "shape": "octahedral", "donors": {"carboxyl O (like atom 4) of C₄H₆NO₄": 1, "carboxyl O (like atom 2) of C₄H₆NO₄": 1, "OH": 4}, "the_ligands'_movable_protons_are_on": {"amine N": 1}, "free_energy_above_it_with_no_outer_waters_kJ_per_mol": {"ωB97M-V": 18.3, "PBE0-D3(BJ)": 19.6, "r²SCAN-D4": 11.3, "LC-ωPBE-D3(BJ)": 22.7}}], "B3LYP-D4_harmonic_wavenumbers_cm⁻¹": "51 67 78 102 135 161 184 190 206 222 250 257 274 280 304 306 320 359 368 439 456 497 500 553 611 640 654 674 690 704 726 837 885 916 965 1014 1084 1120 1168 1218 1293 1332 1340 1368 1378 1394 1589 1676 1709 3062 3118 3130 3459 3524 3806 3813 3829", "B3LYP-D4_atoms_Å": "Ta 0.000 0.000 0.000; N -0.150 -1.924 1.251; C -1.581 -2.241 1.463; C -2.155 -1.403 2.612; C -2.008 0.107 2.486; O -1.218 0.567 1.554; O -2.602 0.855 3.258; C -2.315 -1.938 0.150; O -1.728 -1.035 -0.584; O -3.371 -2.483 -0.143; H 0.338 -1.840 2.148; H 0.305 -2.695 0.753; H -1.718 -3.303 1.704; H -3.221 -1.634 2.745; H -1.653 -1.694 3.550; O 1.446 0.685 1.058; O -0.464 1.442 -1.160; O 1.103 -1.013 -1.167; H 1.398 1.034 1.961; H -1.228 1.598 -1.734; H 1.511 -1.889 -1.212", "forms_compared_with_outer_waters": {"about": "Each is from its own search, and as DFT left it. Their free energies are by ωB97M-V and the learned potential's vibrations, and are unsure by about 10 kJ/mol. ", "forms": [{"form": "[Ta(C₄H₅NO₄)(OH)₃]", "spin": "singlet", "shape": "octahedral", "donors": {"amine N of C₄H₅NO₄": 1, "carboxyl O (like atom 4) of C₄H₅NO₄": 1, "carboxyl O (like atom 2) of C₄H₅NO₄": 1, "OH": 3}, "free_energy_kJ_per_mol": 0}, {"form": "[Ta(C₄H₆NO₄)(OH)₄(H₂O)]", "spin": "singlet", "shape": "octahedral", "donors": {"carboxyl O (like atom 4) of C₄H₆NO₄": 1, "H₂O": 1, "OH": 4}, "the_ligands'_movable_protons_are_on": {"amine N": 1}, "free_energy_kJ_per_mol": 4}]}, "its_clusters_with_outer_waters": [{"hydrogen_bonds_given_to_the_outer_waters": 5, "hydrogen_bonds_taken_from_them": 5, "ωB97M-V_charge_on_them_e": 0.13, "B3LYP-D4_bonds_to_the_centre_Å": {"carboxyl O (like atom 4) of C₄H₅NO₄": [2.07], "carboxyl O (like atom 2) of C₄H₅NO₄": [2.104], "amine N of C₄H₅NO₄": [2.287], "OH": [1.899, 1.91, 1.925]}, "ωB97M-V_chemical_potential_less_that_with_no_outer_waters_kJ_per_mol": -8.4}], "the_first_cluster's_B3LYP-D4_atoms_Å": "Ta 0.000 0.000 0.000; N 0.168 -2.118 0.847; C -1.110 -2.821 0.620; C -2.149 -2.444 1.683; C -2.421 -0.959 1.858; O -1.661 -0.115 1.230; O -3.333 -0.583 2.601; C -1.596 -2.440 -0.784; O -1.153 -1.288 -1.199; O -2.356 -3.155 -1.427; H 0.412 -2.114 1.852; H 0.913 -2.645 0.362; H -0.970 -3.911 0.649; H -3.105 -2.943 1.470; H -1.812 -2.821 2.662; O 0.868 0.777 1.532; O -0.653 1.453 -1.055; O 1.601 -0.357 -0.958; H 0.520 0.767 2.476; H -0.780 1.414 -2.053; H 2.443 -0.851 -0.737; O -2.004 3.729 2.102; H -2.413 3.394 1.270; H -1.036 3.720 1.919; O 1.064 -1.917 3.700; H 0.581 -1.090 3.907; H 1.911 -1.594 3.331; O 2.033 -3.828 -0.683; H 2.750 -3.169 -0.602; H 1.651 -3.693 -1.581; O -0.010 0.689 4.016; H 0.525 1.208 4.636; H -0.927 1.087 4.043; O 3.764 -1.659 -0.184; H 3.726 -1.319 0.747; H 4.622 -1.387 -0.543; O 0.829 -3.471 -3.168; H 1.259 -3.970 -3.879; H 0.918 -2.525 -3.429; O -0.904 1.169 -3.663; H -0.186 0.503 -3.796; H -0.638 1.943 -4.182; O 1.092 -0.737 -3.648; H 1.866 -0.527 -4.193; H 1.365 -0.551 -2.718; O -2.469 1.735 3.921; H -2.335 2.463 3.261; H -2.896 1.008 3.417; O 0.749 3.606 1.577; H 0.952 4.001 0.715; H 0.878 2.642 1.449; O -3.049 2.639 -0.228; H -2.224 2.212 -0.552; H -3.268 3.300 -0.902; O 3.184 -0.641 2.257; H 3.828 -0.098 2.737; H 2.475 -0.022 1.970"}], "run_times": ["a search by a learned potential (OrbMol-v2, with a cheap continuum), with single points by B3LYP-D4 in C-PCM water in PySCF, 2 runs (3 to 14 atoms): 18 to 81 s each on 8 vCPUs (AMD EPYC, Intel Xeon).", "relaxation of the likeliest forms by B3LYP-D4 in C-PCM water, in PySCF, 4 runs (14 to 16 atoms): 281 to 387 s each on 8 vCPUs (AMD EPYC, Intel Xeon).", "a search by a learned potential (OrbMol-v2, with a cheap continuum), with single points and forces by B3LYP-D4 in C-PCM water in PySCF (20 atoms): 181 s on 8 vCPUs (AMD EPYC).", "relaxation of the likeliest forms by B3LYP-D4 in C-PCM water, in PySCF, 2 runs (3 to 11 atoms): 17 to 43 s each on 4 vCPUs (AMD EPYC, Intel Xeon).", "vibrations by B3LYP-D4 in C-PCM water, in PySCF, 2 runs (3 to 11 atoms): 5 to 230 s each on 4 vCPUs (AMD EPYC, Intel Xeon).", "def2-TZVPD single points in PySCF, in four functionals in SMD water, and in ωB97M-V also in C-PCM and a vacuum, 12 runs (3 to 21 atoms): 11 to 795 s each on 4 vCPUs (AMD EPYC, Intel Xeon).", "vibrations by B3LYP-D4 in C-PCM water, in PySCF, 7 runs (14 to 27 atoms): 129 to 2,491 s each on 16 vCPUs (AMD EPYC, Intel Xeon).", "a search for forms with more bound waters by a learned potential (OrbMol-v2, with a cheap continuum), with single points by B3LYP-D4 in C-PCM water in PySCF, 2 runs (17 to 30 atoms): 41 to 157 s each on 8 vCPUs (AMD EPYC).", "a search of outer waters by a learned potential (OrbMol-v2, with a cheap continuum), 12 runs (50 to 63 atoms): 566 to 1,566 s each on 32 vCPUs (AMD EPYC, Intel Xeon).", "relaxation with outer waters by B3LYP-D4 in C-PCM water, in PySCF, 16 runs (50 to 57 atoms): 409 to 2,667 s each on 16 vCPUs (AMD EPYC, Intel Xeon).", "a search of outer waters by a learned potential (OrbMol-v2, with a cheap continuum), with a closed-shell stand-in for the centre, 6 runs (50 to 63 atoms): 758 to 1,845 s each on 32 vCPUs (AMD EPYC, Intel Xeon).", "def2-TZVPD single points in PySCF, in three functionals in SMD water, 10 runs (50 to 52 atoms): 855 to 1,430 s each on 16 vCPUs (AMD EPYC, Intel Xeon).", "vibrations with outer waters by B3LYP-D4 in C-PCM water, in PySCF, 13 runs (50 to 57 atoms): 1,331 to 3,207 s each on 32 vCPUs (AMD EPYC, Intel Xeon).", "a search by a learned potential (OrbMol-v2, with a cheap continuum), with single points by B3LYP-D4 in C-PCM water in PySCF (16 atoms): 143 s on 16 vCPUs (AMD EPYC).", "a search by a learned potential (OrbMol-v2, with a cheap continuum), with single points and forces by B3LYP-D4 in C-PCM water in PySCF, 3 runs (16 to 30 atoms): 112 to 815 s each on 16 vCPUs (AMD EPYC).", "relaxation of the likeliest forms by B3LYP-D4 in C-PCM water, in PySCF (27 atoms): 1,283 s on 16 vCPUs (AMD EPYC).", "def2-TZVPD single points in PySCF, in four functionals in SMD water, and in ωB97M-V also in C-PCM and a vacuum, 3 runs (24 to 27 atoms): 617 to 777 s each on 8 vCPUs (AMD EPYC).", "def2-TZVPD single points in PySCF, in three functionals in SMD water, 2 runs (57 to 63 atoms): 985 to 1,435 s each on 32 vCPUs (AMD EPYC).", "relaxation with outer waters by B3LYP-D4 in C-PCM water, in PySCF, 2 runs (63 atoms): 1,257 to 1,627 s each on 32 vCPUs (AMD EPYC)."]}